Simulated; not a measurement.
{"formula": "Mn2Ga5", "space_group": "P4/mbm", "property": "lattice thermal conductivity", "of": {"temperature_K": 600}, "method": {"name": "the phonons' Boltzmann equation with three-phonon, four-phonon and isotope scattering but none by electrons or spins, and wave-like tunnelling between branches, on forces from r²SCAN", "program": "The DFT code, phono3py 4.13 and FourPhonon 1.3, with our own scripts for the force constants", "known_error": "In our test on six metals, against the lattice's part in published calculations that have the electrons' scattering, three came within 15% and three were about 2 to 4 times too high, and four carbides and nitrides that we checked for their high values were 4 to 9 times too high."}, "notes": ["The conductivity is a mean over directions, for the perfect lattice as it is at 0 K, whether or not that survives to this temperature.", "The force constants were fitted to the forces in 72 randomly displaced supercells, without the long-range forces of Born charges, which need a gap.", "The forces are those of the ferromagnetic state that was calculated, at 0 K. Heat that the spins carry is left out, and so is their scattering of phonons. That scattering would lower the lattice's part, above all where the spins are disordered.", "In r²SCAN the crystal has no gap, or one of under 0.1 eV. Heat that electrons carry, which is most of a good metal's, is left out, and so is their scattering of phonons. In our test, InAs, InSb and black phosphorus, whose calculated gaps are under 0.1 eV, came within 13% of their measured conductivities. Cu, TiC and θ-TaN came within 15% of the lattice's part in published calculations that have that scattering, but W was 4 times as high. Al was about 2 to 3.5 times as high as published even without it. TiN, HfN, TaC and NbC, which were checked for their high values, were 4 to 9 times as high as published lattice parts.", "The strongest bonds set the cubic forces' share, which says little of a loosely held atom.", "The carriers' medians are weighted by the heat that each mode carries, and that of the free path needn't be the product of the other two. These medians follow whichever modes still carry the heat, so more scattering can raise them.", "The carriers' speed along a direction is only its part that way, and the figures that name no direction are of the mean.", "Branches are counted from the lowest at each wavevector.", "The phonons' mesh has 475 wavevectors, and a listed mode's share of the heat is that of all its equivalent wavevectors together. The modes nearest Γ also stand for the longer waves that the mesh misses, so their shares, and those of the lowest frequencies, depend on the mesh. The four-phonon rates are sampled at random, so the lifetime and share of a mode that is scattered mostly that way can be far off.", "Tunnelling between branches is in the conductivity, and is left out of the shares of the heat and of the medians. Tunnelling isn't calculated again for any figure in grains, with one isotope or without four-phonon scattering.", "The grains' walls are taken to scatter every phonon.", "The heat capacity and the diffusivity too are the vibrations' alone.", "The supercells' electrons are smeared by 0.2 eV, which weakens any anomaly that comes from the Fermi surface.", "Wavevectors q are in the reciprocal axes of the conventional cell.", "The remaining notes are on the crystal's structure and ground state.", "r²SCAN can give a metal moments that are too large, or that the real one lacks, and can choose the wrong order."], "caution": "The crystal's structure or ground state is in some doubt; see the notes after the results.", "values": {"conductivity_W_per_m_K": 2.5, "conductivity_by_axis_W_per_m_K": {"a": 1.7, "b": 1.7, "c": 4.1}, "isotopically_pure_conductivity_W_per_m_K": 2.5, "conductivity_in_100_nm_grains_W_per_m_K": 2.3, "lattice_thermal_diffusivity_mm2_per_s": 0.91, "isochoric_heat_capacity_MJ_per_m3_K": 2.75, "heat_carriers": {"median_free_path_nm": 3.8, "median_speed_km_per_s": 2.0, "median_lifetime_ps": 1.8, "percent_of_heat_capacity_that_carries_half_the_heat": 4.8}, "heat_carriers_along_the_best_direction": {"median_speed_km_per_s": 1.6, "median_lifetime_ps": 1.7, "percent_of_heat_capacity_that_carries_half_the_heat": 6.4}, "heat_carriers_along_the_worst_direction": {"median_speed_km_per_s": 1.7, "median_lifetime_ps": 2.9, "percent_of_heat_capacity_that_carries_half_the_heat": 0.54}, "frequency_below_which_heat_is_carried_cm-1": {"50%": 98, "90%": 172}, "percent_of_heat_by_frequency_cm-1": {"0 to 20": 4, "20 to 40": 13, "40 to 60": 14, "60 to 80": 10, "80 to 100": 10, "100 to 120": 14, "120 to 140": 12, "140 to 160": 8, "160 to 180": 5, "180 to 200": 4, "over 200": 4}, "percent_of_heat_by_branch": {"1": 13, "2": 12, "3": 15, "4": 2, "5": 3, "6": 3, "7 to 42": 52}, "modes_that_carry_the_most_heat": [{"branch": 3, "at": "q = (1/5, 0, 1/19)", "equivalent_wavevectors": 8, "frequency_cm-1": 46, "speed_km_per_s": 4.4, "lifetime_ps": 6.9, "percent_of_heat": 3.3}, {"branch": 3, "at": "q = (1/5, 0, 0)", "equivalent_wavevectors": 4, "frequency_cm-1": 38, "speed_km_per_s": 4.8, "lifetime_ps": 7.8, "percent_of_heat": 2.8}, {"branch": 1, "at": "q = (1/5, 0, 0)", "equivalent_wavevectors": 4, "frequency_cm-1": 20, "speed_km_per_s": 2.5, "lifetime_ps": 21, "percent_of_heat": 2.1}, {"branch": 1, "at": "q = (1/5, 0, 1/19)", "equivalent_wavevectors": 8, "frequency_cm-1": 27, "speed_km_per_s": 2.7, "lifetime_ps": 9.9, "percent_of_heat": 1.8}, {"branch": 2, "at": "q = (1/5, 0, 0)", "equivalent_wavevectors": 4, "frequency_cm-1": 23, "speed_km_per_s": 2.9, "lifetime_ps": 13, "percent_of_heat": 1.7}, {"branch": 3, "at": "q = (1/5, 1/5, 1/19)", "equivalent_wavevectors": 8, "frequency_cm-1": 59, "speed_km_per_s": 4.3, "lifetime_ps": 4.1, "percent_of_heat": 1.7}, {"branch": 3, "at": "q = (1/5, 1/5, 0)", "equivalent_wavevectors": 4, "frequency_cm-1": 53, "speed_km_per_s": 4.7, "lifetime_ps": 4.1, "percent_of_heat": 1.2}, {"branch": 3, "at": "q = (1/5, 0, 2/19)", "equivalent_wavevectors": 8, "frequency_cm-1": 69, "speed_km_per_s": 4.4, "lifetime_ps": 3.0, "percent_of_heat": 1.1}], "heat_capacity_weighted_anharmonic_linewidth_percent_of_frequency": 3.8, "cubic_forces_at_classical_thermal_displacements_percent_of_harmonic": 29, "four_phonon_percent_of_heat_carrying_phonons_scattering": 19, "tunnelling_percent_of_conductivity": 15}, "structure": {"cell": {"a": 8.782, "c": 2.696}, "sites": [["Mn", "4g", 0.1793, 0.6793, 0], ["Ga", "2c", 0, 0.5, 0.5], ["Ga", "8j", 0.0639, 0.2064, 0.5]], "relaxed_in": "r²SCAN", "starting_structure": "a measured one from the Crystallography Open Database"}, "ground_state": {"method": "r²SCAN", "program": "dft", "energy_above_hull_meV_per_atom": 18, "magnetic_order": "ferromagnetic", "kind_of_order_is_decided_in_this_method": false}, "notes_on_the_results": {"notes": ["The conductivity would be 28% higher without four-phonon scattering, and 5% lower in the relaxation-time approximation.", "Our own correction for the longest sound waves, which phono3py's mesh samples poorly, gives 7% of the conductivity.", "A separate calculation of its harmonic spectrum, by frozen waves, found no imaginary mode at its own wavevectors.", "The remaining notes are on the crystal's structure and ground state.", "The magnetic order is undecided, since the lowest states are too close to rank with confidence."]}, "run_times": {"this_property": ["Drawing of randomly displaced supercells: 2 s on 4 vCPUs (AMD EPYC).", "r²SCAN single point, 76 runs (spin-polarised): from 42 s (42 atoms, 3×3×3 k-mesh) to 4.4 min (70 atoms, 48 k-points) on 16 vCPUs, summing to 2.0 h.", "phono3py and FourPhonon, phonon Boltzmann transport with three-phonon scattering and randomly sampled four-phonon processes, after a fit of force constants to given forces (14 atoms, 475 three-phonon q-points): 2.7 min on 16 vCPUs (AMD EPYC).", "Together these used 33 vCPU-hours."]}}